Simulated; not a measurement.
{"series": "Permittivity and gap: perovskite BaZrO₃, as a (hkl) film at +2% biaxial strain", "what_changes": "the film's plane", "about": "These values are gathered from the members' own records, and the series may have further members that aren't given here. A pair of members is compared in the methods that have both. The methods disagree on it if two put it in opposite orders, each by more than any stated margin, and it's otherwise too close to tell if one is within that margin. Signs are counted likewise. A percentage is null where the mean size is within the margin. Agreement between methods doesn't show that they're right.", "quantities": [{"quantity": "1000 over the static permittivity normal to the film", "methods_and_checks": ["DFT in VASP at 0 K, in small ordered cells, from structures that the learned potential PET-MAD proposed. Each functional has its own relaxations. A ferroelectric cell's permittivity is that of one frozen domain. So a dopant or strain that makes it more polar can lower it here, and yet raise it at room temperature, by bringing the Curie point nearer. No such permittivity has a check against measurements. Of the checks against measurements that bear on such cells, r²SCAN+rVV10 passed 2 and missed 1, as the members' records say."], "members": [{"member": "(001)", "note": "Its own record lists a doubt.", "r²SCAN+rVV10": 25.5, "PBEsol": 21.8, "LDA": 24.6}, {"member": "(110)", "r²SCAN+rVV10": 22.1, "PBEsol": 19.2, "LDA": 22.0}, {"member": "(111)", "r²SCAN+rVV10": 20.1, "PBEsol": 16.0, "LDA": 18.3}], "agreement": {"margin": 0.4, "all methods": {"on_each_member's_sign": {"agree": 3, "disagree": 0}, "on_each_pair's_order": {"agree": 3, "disagree": 0}}, "PBEsol against r²SCAN+rVV10": {"on_each_member's_sign": {"agree": 3, "disagree": 0}, "on_each_pair's_order": {"agree": 3, "disagree": 0}, "mean_difference": -3.57, "mean_absolute_difference_as_percent_of_the_mean_size": 15.8, "mean_absolute_difference_in_changes_between_members_as_percent_of_their_mean_size": 22.2}, "LDA against r²SCAN+rVV10": {"on_each_member's_sign": {"agree": 3, "disagree": 0}, "on_each_pair's_order": {"agree": 3, "disagree": 0}, "mean_difference": -0.933, "mean_absolute_difference_as_percent_of_the_mean_size": 4.1, "mean_absolute_difference_in_changes_between_members_as_percent_of_their_mean_size": 31.5}}}, {"quantity": "1000 over the mean static permittivity", "methods_and_checks": ["DFT in VASP at 0 K, in small ordered cells, from structures that the learned potential PET-MAD proposed. Each functional has its own relaxations. A ferroelectric cell's permittivity is that of one frozen domain. So a dopant or strain that makes it more polar can lower it here, and yet raise it at room temperature, by bringing the Curie point nearer. No such permittivity has a check against measurements. Of the checks against measurements that bear on such cells, r²SCAN+rVV10 passed 2 and missed 1, as the members' records say."], "members": [{"member": "(001)", "note": "Its own record lists a doubt.", "r²SCAN+rVV10": 12.4, "PBEsol": 9.7, "LDA": 13.1}, {"member": "(110)", "r²SCAN+rVV10": 15.2, "PBEsol": 13.2, "LDA": 16.6}, {"member": "(111)", "r²SCAN+rVV10": 16.0, "PBEsol": 13.9, "LDA": 17.5}], "agreement": {"margin": 0.4, "all methods": {"on_each_member's_sign": {"agree": 3, "disagree": 0}, "on_each_pair's_order": {"agree": 3, "disagree": 0}}, "PBEsol against r²SCAN+rVV10": {"on_each_member's_sign": {"agree": 3, "disagree": 0}, "on_each_pair's_order": {"agree": 3, "disagree": 0}, "mean_difference": -2.27, "mean_absolute_difference_as_percent_of_the_mean_size": 15.6, "mean_absolute_difference_in_changes_between_members_as_percent_of_their_mean_size": 19.4}, "LDA against r²SCAN+rVV10": {"on_each_member's_sign": {"agree": 3, "disagree": 0}, "on_each_pair's_order": {"agree": 3, "disagree": 0}, "mean_difference": 1.2, "mean_absolute_difference_as_percent_of_the_mean_size": 8.3, "mean_absolute_difference_in_changes_between_members_as_percent_of_their_mean_size": 22.2}}}, {"quantity": "the permittivity between fields of ±1 MV/cm normal to the film", "methods_and_checks": ["DFT in VASP at 0 K, in small ordered cells, from structures that the learned potential PET-MAD proposed. Each functional has its own relaxations. For such cells it has no check against measurements."], "members": [{"member": "(001)", "note": "Its own record lists a doubt.", "r²SCAN+rVV10": 39.1, "PBEsol": 45.5, "LDA": 40.5}, {"member": "(110)", "r²SCAN+rVV10": 45.0, "PBEsol": 52.1, "LDA": 45.3}, {"member": "(111)", "r²SCAN+rVV10": 49.5, "PBEsol": 61.9, "LDA": 53.8}], "agreement": {"margin": 1.5, "all methods": {"on_each_member's_sign": {"agree": 3, "disagree": 0}, "on_each_pair's_order": {"agree": 3, "disagree": 0}}, "PBEsol against r²SCAN+rVV10": {"on_each_member's_sign": {"agree": 3, "disagree": 0}, "on_each_pair's_order": {"agree": 3, "disagree": 0}, "mean_difference": 8.63, "mean_absolute_difference_as_percent_of_the_mean_size": 19.4, "mean_absolute_difference_in_changes_between_members_as_percent_of_their_mean_size": 57.7}, "LDA against r²SCAN+rVV10": {"on_each_member's_sign": {"agree": 3, "disagree": 0}, "on_each_pair's_order": {"agree": 3, "disagree": 0}, "mean_difference": 2.0, "mean_absolute_difference_as_percent_of_the_mean_size": 4.5, "mean_absolute_difference_in_changes_between_members_as_percent_of_their_mean_size": 38.5}}}, {"quantity": "the gap, in eV", "methods_and_checks": ["DFT in VASP at 0 K, in small ordered cells, from structures that the learned potential PET-MAD proposed. Each functional has its own relaxations, but for the hybrids and any G₀W₀, which are on the r²SCAN+rVV10 structures. Of the checks against measurements that bear on such cells, HSE06 passed 1 and missed none, as the members' records say."], "members": [{"member": "(001)", "note": "Its own record lists a doubt.", "r²SCAN+rVV10": 3.58, "PBEsol": 3.1, "LDA": 3.15, "HSE06": 4.59, "dielectric-dependent hybrid": 4.9}, {"member": "(110)", "r²SCAN+rVV10": 3.52, "PBEsol": 3.03, "LDA": 3.06, "HSE06": 4.52, "dielectric-dependent hybrid": 4.83}, {"member": "(111)", "r²SCAN+rVV10": 3.47, "PBEsol": 3.03, "LDA": 3.08, "HSE06": 4.47, "dielectric-dependent hybrid": 4.78}], "agreement": {"margin": 0.02, "all methods": {"on_each_member's_sign": {"agree": 3, "disagree": 0}, "on_each_pair's_order": {"agree": 2, "disagree": 0, "too_close_to_tell": 1}}, "PBEsol against r²SCAN+rVV10": {"on_each_member's_sign": {"agree": 3, "disagree": 0}, "on_each_pair's_order": {"agree": 2, "disagree": 0, "too_close_to_tell": 1}, "mean_difference": -0.47, "mean_absolute_difference_as_percent_of_the_mean_size": 13.3, "mean_absolute_difference_in_changes_between_members_as_percent_of_their_mean_size": 45.5}, "LDA against r²SCAN+rVV10": {"on_each_member's_sign": {"agree": 3, "disagree": 0}, "on_each_pair's_order": {"agree": 2, "disagree": 0, "too_close_to_tell": 1}, "mean_difference": -0.427, "mean_absolute_difference_as_percent_of_the_mean_size": 12.1, "mean_absolute_difference_in_changes_between_members_as_percent_of_their_mean_size": 63.6}, "HSE06 against r²SCAN+rVV10": {"on_each_member's_sign": {"agree": 3, "disagree": 0}, "on_each_pair's_order": {"agree": 3, "disagree": 0}, "mean_difference": 1.0, "mean_absolute_difference_as_percent_of_the_mean_size": 28.5, "mean_absolute_difference_in_changes_between_members_as_percent_of_their_mean_size": 9.1}, "dielectric-dependent hybrid against r²SCAN+rVV10": {"on_each_member's_sign": {"agree": 3, "disagree": 0}, "on_each_pair's_order": {"agree": 3, "disagree": 0}, "mean_difference": 1.31, "mean_absolute_difference_as_percent_of_the_mean_size": 37.3, "mean_absolute_difference_in_changes_between_members_as_percent_of_their_mean_size": 9.1}}}]}